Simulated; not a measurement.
{"formula": "Fr2CoS2", "space_group": "Ibam", "property": "band gap", "method": {"name": "HSE06, without phonons or spin–orbit coupling, but for the values that name the coupling", "program": "dft", "known_error": "In our tests on 44 magnetic insulators of 3d metals, HSE06 missed the measured gap, mostly an edge of absorption, by 0.7 eV on average, and was usually too wide."}, "notes": ["Whether the gap is direct is judged in the zone of the magnetic cell, which is twice as large as the crystal's primitive cell and folds its bands.", "HSE06 can open a false gap in a magnetic chalcogenide, pnictide or intermetallic compound of V, Cr, Fe, Co or Ni that is really a metal, or make a real gap far too wide: in one of our tests three times the measured one.", "Excitations within a partly filled d shell can absorb light far below this gap.", "That is with the moments along c, and is only an estimate, since a magnet's band edges may be other states in the two methods.", "The remaining notes are on the crystal's structure and ground state.", "Nearly all the compounds of Fr from which the hull is built are copies of like elements' compounds, so a missing competing phase is likelier than usual.", "r²SCAN+rVV10 can choose the wrong magnetic order, or give one to a crystal that really has none."], "structure": {"cell": {"a": 7.283, "b": 14.018, "c": 6.312}, "sites": [["Fr", "8j", 0.1664, 0.348, 0], ["Co", "4a", 0, 0, 0.25], ["S", "8j", 0.1636, 0.0883, 0]], "relaxed_in": "r²SCAN+rVV10", "starting_structure": "a guess, made by putting other elements into another crystal's structure, with its cell estimated from like compounds, by learned potentials and a fit to DFT's volumes"}, "values": {"band_gap_eV": 3.12, "gap_type": "direct", "least_direct_gap_eV": 3.12, "band_gap_with_spin_orbit_eV": 3.11}, "ground_state": {"method": "r²SCAN+rVV10", "program": "dft", "energy_above_hull_meV_per_atom": 0, "band_gap_eV": 1.48, "band_gap_with_spin_orbit_eV": 1.48, "magnetic_order": "antiferromagnetic"}, "notes_on_the_results": {"notes": ["The gap with spin–orbit coupling is HSE06's, less the 0.01 eV that the coupling takes from the gap in r²SCAN+rVV10 on this structure."]}, "run_times": {"this_property": ["HSE06 single point with band energies (20 atoms, 8 k-points, bands at 2 k-points, spin-polarised): 57 s on 32 vCPUs (Intel Xeon)."]}}